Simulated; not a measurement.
{"formula": "Ba3Ca3Ag4", "space_group": "Amm2", "property": "Bader charges", "method": {"name": "r²SCAN, with Bader's analysis of the density", "program": "our DFT code", "known_error": "In our tests on over 100 crystals, our DFT code's and VASP's mean charges of an element differed by 0.01 e in the median, and by about 0.3 e at most, in perchlorates, where our DFT code's match a calculation with all the electrons."}, "notes": ["Sites are numbered by element in the order of the structure's list, and are given only where an element's atoms differ by 0.05 e or more.", "A Bader charge is not an oxidation state: in a salt it's usually smaller, and in an alloy it also counts how the atoms share the space.", "Our own script averages the atoms' charges, and gives any maximum of the density on a bond between two like atoms of a non-metal or metalloid to those atoms.", "Electrons between the atoms, as in an electride, count as an atom's unless the density has a maximum there."], "values": {"mean_charges_e": {"Ba": 1.04, "Ca": 0.9, "Ag": -1.45}, "charges_of_unlike_sites_e": {"Ca1": 1.27, "Ca2": 0.72, "Ag1": -1.39, "Ag2": -1.51, "Ag3": -1.46}, "mean_basin_volumes_Å3": {"Ba": 32.8, "Ca": 26.1, "Ag": 42.8}}, "structure": {"cell": {"a": 4.669, "b": 12.155, "c": 12.257}, "sites": [["Ba", "2a", 0, 0, 0], ["Ba", "4d", 0, 0.1689, 0.34], ["Ca", "2a", 0, 0, 0.6667], ["Ca", "4e", 0.5, 0.2416, 0.5924], ["Ag", "2b", 0.5, 0, 0.2129], ["Ag", "2b", 0.5, 0, 0.477], ["Ag", "4e", 0.5, 0.1176, 0.824]], "relaxed_in": "r²SCAN", "starting_structure": "a calculated one from the Alexandria database"}, "ground_state": {"method": "r²SCAN", "program": "our DFT code", "energy_above_hull_meV_per_atom": 26, "magnetic_order": "none"}, "run_times": {"this_property": ["Our DFT code, r²SCAN single point with Bader charges (10 atoms, 252 k-points): 59 s on 4 vCPUs (AMD EPYC)."]}}